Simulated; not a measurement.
{"formula": "CsLaGe2O6", "space_group": "C2/c", "property": "effective masses", "method": {"name": "r²SCAN without spin–orbit coupling or phonons, as the bare bands' conductivity masses, averaged over each edge's carriers at 300 K", "program": "The DFT code and BoltzTraP2 26.3.1", "known_error": "We have no test on bands as narrow as its holes', whose masses depend strongly on the functional, and whose real carriers often hop as small polarons, while in our tests the electrons' masses of 12 semiconductors were 8% off HSE06's."}, "notes": ["A carrier's mass is the harmonic mean over directions.", "The distance to the next band is the least at one k-point, among the states within 0.1 eV of the edge.", "The remaining notes are on the crystal's structure and ground state.", "The gap in r²SCAN is typically 20 to 30% too narrow, by our tests."], "structure": {"cell": {"a": 10.985, "b": 10.681, "c": 5.769, "beta": 100.17}, "sites": [["Cs", "4e", 0, 0.1779, 0.25], ["La", "4e", 0, 0.621, 0.25], ["Ge", "8f", 0.2242, 0.0812, 0.8045], ["O", "8f", 0.1153, 0.4357, 0.1366], ["O", "8f", 0.1541, 0.2257, 0.7595], ["O", "8f", 0.1664, 0.0072, 0.0425]], "relaxed_in": "r²SCAN", "starting_structure": "a calculated one from the Alexandria database"}, "values": {"electron_mass_mₑ": 0.52, "electron_masses_by_direction_mₑ": {"at 3° from c": 0.41, "at 3° from the normal to the bc plane": 0.6, "along b": 0.61}, "electron_density_of_states_mass_mₑ": 0.52, "effective_density_of_conduction_states_at_300_K_per_cm3": 9.4e+18, "conduction_bottom_at": "Γ", "distance_to_the_next_conduction_band_eV": 1.05, "hole_mass_mₑ": 6.9, "hole_masses_by_direction_mₑ": {"at 19° from the normal to the ab plane": 2.9, "at 19° from a": 23, "along b": 24}, "hole_density_of_states_mass_mₑ": 8.9, "effective_density_of_valence_states_at_300_K_per_cm3": 6.6e+20, "valence_top_at": "Γ", "distance_to_the_next_valence_band_eV": 0.0}, "ground_state": {"method": "r²SCAN", "program": "dft", "energy_above_hull_meV_per_atom": 45, "magnetic_order": "none"}, "run_times": {"this_property": ["r²SCAN single point with band energies, 5 runs (20 atoms, 30 k-points): from 13 s (bands at 60 k-points) to 43 s (bands at 286 k-points) on 16 vCPUs (Intel Xeon), summing to 2.7 min.", "BoltzTraP2, band interpolation and Boltzmann transport (20 atoms, 7 bands, 579 irreducible k-points): 7 s on 4 vCPUs (AMD EPYC).", "Together these used 44 vCPU-minutes."]}}